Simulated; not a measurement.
{"formula": "ScZr", "space_group": "Cmcm", "property": "optical response and colour of a metal", "method": {"name": "r²SCAN", "program": "dft", "known_error": "In our tests on 21 metals, its reflectance near 633 nm missed the measured one by 4 percentage points in the median, but by 19 to 28 in copper, TiN and AuAl₂, and in an earlier test by 38 in VN."}, "notes": ["The spectrum is that of independent particles, without local fields or spin–orbit coupling. The free electrons' damping isn't calculated, but taken as 0.1 eV. The transitions between bands are smeared by 0.1 eV, and their lifetimes, which would smooth peaks and dips, are left out.", "A reflectance is a flat surface's at normal incidence, and the colour is that of its mirror reflection in daylight. They and ε are means over polarisations. The film is free-standing and has that mean ε, and the sunlight is AM1.5G. The sphere is far smaller than the wavelength, and a value for a range is a mean over photon energy.", "The lowest plasmon is taken as the first energy at which ε₁ rises through zero with an ε₂ under 2, or under 5 if that zero is sharp. The strongest peak of energy loss can lie far higher. Over 8 eV ε₁ often grazes zero, so the plasmon can be many eV wide, and another zero could have counted. Its energy hasn't been tested against measurement."], "values": {"unscreened_plasma_energy_of_free_electrons_eV": 3.58, "least_unscreened_plasma_energy_over_polarisations_eV": 3.19, "polarisation_of_plasmon_and_onset": "along c", "lowest_plasmon_eV": 14.67, "interband_onset_eV": null, "reflectance_percent": {"450 nm": 58, "550 nm": 61, "633 nm": 57, "650 nm": 57}, "permittivity_at_633_nm": {"ε1": 5.5, "ε2": 30}, "interband_ε2": {"0.5 eV": 28, "0.75 eV": 30, "1 eV": 29, "1.25 eV": 26, "1.5 eV": 28, "2 eV": 30, "3 eV": 15, "5 eV": 5.6}, "colour_CIELAB": {"L*": 82, "a*": -2, "b*": 1, "C*": 3}, "sunlight_absorbed_by_an_opaque_piece_percent": 42, "daylight_through_a_10_nm_film_percent": 15, "width_of_hyperbolic_range_eV": 0.0, "absorption_of_a_small_sphere_in_water_um2_per_um3": {"400 to 700 nm": 12, "700 to 1350 nm": 4.6}, "mean_interband_ε2_from_800_to_2500_nm": 29}, "structure": {"cell": {"a": 3.194, "b": 11.817, "c": 5.049}, "sites": [["Sc", "4c", 0, 0.1786, 0.25], ["Zr", "4c", 0, 0.4466, 0.25]], "relaxed_in": "r²SCAN", "starting_structure": "a calculated one from the Alexandria database"}, "ground_state": {"method": "r²SCAN", "program": "dft", "energy_above_hull_meV_per_atom": 9, "magnetic_order": "none"}, "notes_on_the_results": {"notes": ["The free electrons' plasma energy is 3.58 eV (3.7 along a, 3.2 along b and 3.9 along c). The plasmon is given for light polarised along c, where the crystal conducts best. That polarisation's ε₁ first rises through zero at 0.60 eV, but with an ε₂ of 32 that is too damped to count as a plasmon. The lowest zero that is sharp, or has little loss, is the plasmon at 14.67 eV. By axis, the lowest plasmons are: 7.59 eV (a zero at 0.99 eV is too damped) along a, none under 8 eV (a zero at 0.47 eV is too damped) along b and none under 8 eV (a zero at 0.60 eV is too damped) along c.", "Up to 8 eV, the mean ε₂ of the transitions between bands has local peaks of 34 at 0.6 eV, 30 at 2.0 eV and 3.3 at 7.1 eV. For light polarised along c, the ε₂ of the transitions between bands is already over 1 at 0.3 eV, the lowest energy that is looked at, so no onset is given. A clear window, in which it stays under 1 just above the plasmon, is looked for only where the plasmon lies under 5 eV.", "At 633 nm, depending on the polarisation, it reflects 52% along a, 59% along b and 61% along c, a contrast of 10 points by the unrounded values.", "The absorption of a small sphere of it in water has no strong, clear peak between 0.5 and 5 eV, but rises to 95 μm² per μm³ by 5 eV. The sphere's plasmon needs ε₁ near −3.5 and a small ε₂.", "From 0.48 eV to 0.99 eV, ε₁ is negative for one polarisation and positive for another, and that is the widest of several such stretches. But to count as hyperbolic it has to be larger in size than ε₂ in both, and no such range is 0.05 eV wide. Within that stretch it comes nearest at 0.84 eV, where ε is −11 + 23i along a, 17 + 35i along b and 14 + 32i along c."]}, "run_times": {"this_property": ["r²SCAN single point with independent-particle optics (4 atoms, 756 k-points, 378-point k-mesh for the optics, 72 bands, k·p interpolation between the k-points): 44 s on 4 vCPUs (Intel Xeon)."]}}